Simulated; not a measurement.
{"property": "capture of carriers at a defect's level", "host": "zinc-blende GaAs", "formula": "GaAs", "space_group": "F-43m", "defect": "S on a site of As next to Si on a site of Ga", "symbol": "S_As–Si_Ga", "level": "(+2/+1)", "series": ["Capture at the levels of S_As–Si_Ga in zinc-blende GaAs", "Capture at the (+2/+1) level of S_As in zinc-blende GaAs, alone and with a neighbouring defect", "Capture at the (+2/+1) level of Si_Ga in zinc-blende GaAs, alone and with a neighbouring defect"], "method": "Every value is calculated by DFT, and not measured, in our plane-wave PAW DFT code. Each is under its method's name: the screened hybrid HSE06; DD-r²SCAN, which is r²SCAN with a share of 1/ε∞ = 0.086 of unscreened exact exchange; the middle-range hybrid HISS; or plain r²SCAN, whose gap is too narrow. The cell has 216 sites, on r²SCAN's lattice, with one mean-value k-point and smooth cutoffs centred on 300 eV (HSE06 and HISS) and 360 eV (DD-r²SCAN and r²SCAN). The defect's runs and the band edges take large frozen cores for As. Each charge's start came from a search of many sites, shapes and spins in r²SCAN and HSE06, on an earlier build. HSE06 relaxed those starts. To find two states that a downhill path joins, one charge's structure is then given the other charge and relaxed. Each method relaxed both states at those spins, and followed each along the line through the minima, with closed shells kept unpolarised. Lower electronic states were searched for at both minima's structures, and not at the other points. The points take a looser SCF tolerance than the default, which moved a test's energy by under 0.2 meV. Where the carrier leaves its orbital on the defect, the difference of the two curves is extended as a straight line. Levels have Kumagai and Oba's correction (Phys. Rev. B 89, 195205), and count from that method's own band edges. The ions beyond the cell are added, as a second vibration that a point charge displaces, to the relaxation energies, Huang–Rhys factors, light, barriers and cross-sections. Cross-sections follow Alkauskas, Yan and Van de Walle (Phys. Rev. B 90, 075202), on each method's anharmonic curves. All take HSE06's electron–phonon coupling with the bands within 26 meV of the edge, uncorrected for the cell's charge, and a point charge's Sommerfeld factor at HSE06's harmonic mean mass. That analysis is by our own code. There is no spin–orbit coupling, dispersion term, vibrational entropy or narrowing of the gap by vibrations.", "lab_check": {"result": "This kind missed most of the marks that were set before it was compared with measurements. Only its levels passed. The figures are HSE06's, mostly for Si, Ge and GaN, and no gate oxide or silicon nitride was checked.", "levels": "Passed in HSE06 and DD-r²SCAN, and missed in the other two. 55 of 57 were found, and missed by 0.13 eV on average (10% of the gap), and by up to 0.67. DD-r²SCAN's missed by 0.13, HISS's by 0.18 and r²SCAN's by 0.28. Differences within a host missed by 0.14 eV, which is 90% of their mean size, though those over 0.2 eV had the right sign in 93% of pairs. The only three in oxides (Ga₂O₃ and ZnO) were all about 0.4 eV too shallow (34 to 71% of their depth). HSE06's gaps of GaN and AlN are 8% too narrow, and the other hybrids' 5 to 16% too wide. Oxides' gaps may be further off.", "relaxation_energies": "Missed. 20 were too large by 0.17 eV on average (53% of the measured mean), as an offset and not a factor, and the other hybrids' were larger still. In GaN about 0.07 eV of that comes from how the measured ones are defined. Changes within a host were good to 28%, and those over 0.1 eV had the right sign in 96% of pairs. Ten phonon energies were 37% too low, largely as they leave out the ions beyond the cell.", "light": "Missed. All 16 energies were too low, by 0.45 eV on average (17%; DD-r²SCAN's missed by 12% and HISS's by 11%) and by up to 1.3 in ZnO, though changes over 0.2 eV within a host all had the right sign. Ten widths in GaN were within 11% on average, but their order was unreliable.", "cross_sections": "Missed badly. 30 of 44 got a value. The 16 that release under three times their relaxation energy were off by a median factor of 10, and by up to 10⁵. The other 14 were off by a median factor of about 6,000, and by up to 10¹⁰ or more, nearly all too low, as were all 7 at attractive centres.", "barriers": "Missed. The cross-sections' own had a value for only 11, which missed by 0.02 eV on average, or as much as their size. Of the 16 classical barriers on the curves, 8 were under 0.1 eV, and the rest were 0.12 to 2.3 eV. So a high barrier or a small cross-section here doesn't show that the real capture is slow."}, "known_error": "A random sample, of 69 levels of 25 defects, was repeated in HSE06 in a cell about twice as large, at one k-point. In gaps over 2 eV the levels moved by 0.3% of the gap on average, the relaxation energies by 1.5% of their mean and the barriers by 5% of theirs. In narrower gaps those were 1.3%, 7% and 27%, the last mostly in a few cases. Cross-sections typically moved under twofold, but at worst by over 10⁵ (in Ge). By the later, fuller set of those repeats, about one in nine distances between the minima, and one in seven Huang–Rhys factors, moved by 10% or more. Searching 26 crossings in all coordinates changed their barriers by about 20% of their mean, and lowered 5 by over 0.1 eV. In a small cell, VASP's HSE06 repeated 172 sums of the two relaxation energies to 0.3% of their mean in the wider gaps, and to 0.5% in the narrower. In one more it ended in another electronic state, and was 55% higher. A barrier that rests on an extended curve is rough. Searching 61 defects again, with three times the random moves, found a lower state at 7 of their 183 stable charges (4%).", "definitions": "Q is the mass-weighted distance along the straight line from the higher charge's minimum (x = 0) to the lower's (x = 1). A charge's relaxation energy is its energy at the other's structure above its own minimum. Its phonon energy is from the cell's curvature along Q about that minimum, and its Huang–Rhys factor counts the phonons in its relaxation. A barrier on the curves is the least classical energy at which the two states meet, with the carrier at its band's edge. Tunnelling or a crossing off the line can make a real activation energy far lower, and a repulsive centre's field adds to it. Marcus's is (released − λ)²/4λ, for the mean relaxation energy λ, where the two are within twofold. A capture is inverted if it releases more than the final charge's relaxation energy. Light's energies are vertical ones, between the level and that band's edge. They're given where they lie in the gap and both charges keep the carrier on the defect, and don't show that it glows. A width is at half height, for a Gaussian. It takes one vibration along the line for all those in the cell, and so is narrower than they would give wherever soft and stiff ones both take part. A cross-section is for direct capture by many phonons alone, into one final structure, and is the coefficient over √(3kT/m), with the density-of-states mass. It leaves out capture through excited or hydrogen-like states, other vibrations, Auger capture and light, so a real one can be far larger. The carrier is taken to be in its band, though many oxides trap holes by themselves. A host's atom between the sites, with an empty site beside it, has sometimes just swung aside by about 1 Å, with its bonds whole. A small v is a vacancy.", "notes_with_values_in_HSE06_unless_they_name_another_method": ["Some of these results are doubtful; see the notes after them."], "band_gap_eV": {"HSE06": 1.35, "DD-r²SCAN": 1.35, "HISS": 1.72, "r²SCAN": 0.96}, "level_above_valence_band_eV": {"HSE06": 1.0, "DD-r²SCAN": 0.92, "HISS": 1.14, "r²SCAN": 0.73}, "distance_between_the_minima_u½Å": {"HSE06": 4.49, "DD-r²SCAN": 4.57, "HISS": 4.89, "r²SCAN": 4.41}, "longest_move_of_an_atom_Å": {"HSE06": 0.42, "DD-r²SCAN": 0.43, "HISS": 0.47, "r²SCAN": 0.41}, "part_of_each_relaxation_energy_from_ions_beyond_the_cell_eV": 0.01, "states": [{"charge": 2, "net_spin_μB": 0, "structure_in_HSE06": "One S lies on a 4-fold site of As, with 1 Si at 2.28 Å and 3 Ga at 2.59 to 2.60 Å. One Si lies on a 4-fold site of Ga, with 1 S at 2.28 Å and 3 As at 2.38 to 2.39 Å. Those two atoms are 2.28 Å apart.", "relaxation_energy_eV": {"HSE06": 0.66, "DD-r²SCAN": 0.64, "HISS": 0.8, "r²SCAN": 0.58}, "phonon_energy_meV": {"HSE06": 22, "DD-r²SCAN": 22, "HISS": 25, "r²SCAN": 22}, "Huang_Rhys_factor": {"HSE06": 29.0, "DD-r²SCAN": 29.0, "HISS": 32.0, "r²SCAN": 27.0}}, {"charge": 1, "net_spin_μB": 1, "structure_in_HSE06": "One S lies on a 4-fold site of As, with 3 Ga at 2.39 to 2.40 Å and 1 Si at 2.84 Å. One Si lies on a 4-fold site of Ga, with 3 As at 2.38 Å and 1 S at 2.84 Å. Those two atoms are 2.84 Å apart.", "relaxation_is_a_rough_one_from_an_extended_curve_in": "HSE06, DD-r²SCAN, HISS and r²SCAN", "relaxation_energy_eV": {"HSE06": 0.52, "DD-r²SCAN": 0.56, "HISS": 0.61, "r²SCAN": 0.46}, "phonon_energy_meV": {"HSE06": 16, "DD-r²SCAN": 16, "HISS": 17, "r²SCAN": 15}, "Huang_Rhys_factor": {"HSE06": 33.0, "DD-r²SCAN": 35.0, "HISS": 36.0, "r²SCAN": 30.0}}], "electron_capture": {"reaction": "S_As–Si_Ga(+2) + e⁻ → S_As–Si_Ga(+1)", "centre": "attractive", "energy_released_eV": {"HSE06": 0.35, "DD-r²SCAN": 0.43, "HISS": 0.58, "r²SCAN": 0.23}, "barrier_rests_on_an_extended_curve_in": "HSE06, DD-r²SCAN, HISS and r²SCAN", "barrier_on_the_curves_eV": {"HSE06": 0.02, "DD-r²SCAN": 0.01, "HISS": 0.0, "r²SCAN": 0.04}, "Marcus's_barrier_eV": {"HSE06": 0.02, "DD-r²SCAN": 0.01, "HISS": 0.01, "r²SCAN": 0.04}, "absorbed_light_that_frees_the_carrier_eV": {"HSE06": 1.01, "DD-r²SCAN": 1.07, "HISS": 1.38, "r²SCAN": 0.81}, "doubts_on_the_cross_section": "A value over 7.0e-13 cm² passes what s-wave scattering allows at 300 K, so it only shows that the capture is very fast.", "direct_multiphonon_cross_section_at_300_K_cm²": {"HSE06": 3.1e-13, "DD-r²SCAN": 4.8e-13, "HISS": 1.1e-12, "r²SCAN": 1.2e-13}, "its_range_among_the_hybrids_in_decades": 0.6, "in_HSE06": {"coupling_eV_per_u½Å": 0.051, "coupling_taken_at": "S_As–Si_Ga(+1)", "Sommerfeld_factor_at_300_K": 5.9, "coefficient_at_300_K_cm³_per_s": 1.5e-05, "cross_section_cm²": {"150 K": 4.5e-13, "450 K": 2.2e-13}, "its_activation_energy_near_300_K_eV": -0.02}}, "hole_capture": {"reaction": "S_As–Si_Ga(+1) + h⁺ → S_As–Si_Ga(+2)", "centre": "repulsive", "energy_released_eV": {"HSE06": 1.0, "DD-r²SCAN": 0.92, "HISS": 1.14, "r²SCAN": 0.73}, "barrier_on_the_curves_eV": {"HSE06": 0.08, "DD-r²SCAN": 0.06, "HISS": 0.09, "r²SCAN": 0.02}, "Marcus's_barrier_eV": {"HSE06": 0.07, "DD-r²SCAN": 0.04, "HISS": 0.07, "r²SCAN": 0.02}, "emitted_light_eV": {"HSE06": 0.33, "DD-r²SCAN": 0.27, "HISS": 0.34, "r²SCAN": 0.15}, "its_width_at_0_K_eV": {"HSE06": 0.2, "DD-r²SCAN": 0.19, "HISS": 0.2}, "doubts_on_the_cross_section": "In r²SCAN the curves cross close to the minimum at which the coupling was taken, where a coupling that is linear in the move vanishes, so the cross-section may be off tenfold or more, mostly by being too small.", "direct_multiphonon_cross_section_at_300_K_cm²": {"HSE06": 1.1e-16, "DD-r²SCAN": 1.7e-16, "HISS": 7.5e-17, "r²SCAN": 2.6e-16}, "its_range_among_the_hybrids_in_decades": 0.4, "in_HSE06": {"coupling_eV_per_u½Å": 0.026, "coupling_taken_at": "S_As–Si_Ga(+1)", "Sommerfeld_factor_at_300_K": 0.13, "coefficient_at_300_K_cm³_per_s": 1.7e-09, "cross_section_cm²": {"150 K": 1.1e-17, "450 K": 2.7e-16}, "its_activation_energy_near_300_K_eV": 0.07}}, "agreement_between_methods": {"the_level_lies": {"in the gap's upper half": "HSE06, DD-r²SCAN, HISS and r²SCAN"}, "the_lower_barrier_on_the_curves_is": {"the electron's": "HSE06, DD-r²SCAN and HISS", "neither, within 0.05 eV or both too high": "r²SCAN"}, "the_electron's_capture_is": {"not inverted": "HSE06, DD-r²SCAN, HISS and r²SCAN"}, "the_hole's_capture_is": {"inverted": "HSE06, DD-r²SCAN, HISS and r²SCAN"}, "range_of_λ_among_the_hybrids_as_percent_of_its_mean": 18}, "atoms_in_HSE06": {"orbital_that_takes_the_carrier": "By Löwdin's projections at x = 0.5 and one k-point, which can make like atoms differ, it has 34% on Si1 (mostly p) and 15% on S1 (mostly p), and 11% on the half of the atoms that is furthest from the defect.", "bonds_and_near_distances_that_change_most_Å_from_+2_to_+1": ["S1–Si1 2.278 → 2.841", "Ga3–S1 2.600 → 2.392", "Ga2–S1 2.600 → 2.392", "Ga1–S1 2.590 → 2.396", "Ga5–As1 2.515 → 2.468", "Ga4–As2 2.515 → 2.468"], "columns": "atom | place at x = 0, in Å from the defect's middle | move to x = 1, in Å | moments at x = 0 and 1, in μB | Bader charges likewise", "nearest_atoms": ["S1 | 0.66 -0.66 -0.66 | 0.24 -0.24 -0.25 | 0.00 0.16 | -1.13 -0.96", "Si1 | -0.66 0.66 0.66 | -0.08 0.08 0.09 | 0.00 0.39 | 1.39 1.00", "As1 | 0.72 2.03 2.03 | -0.05 0.07 0.07 | 0.00 0.06 | -0.84 -0.87", "As2 | -2.03 -0.72 2.03 | -0.07 0.05 0.07 | 0.00 0.06 | -0.84 -0.87", "As3 | -2.03 2.04 -0.72 | -0.06 0.06 0.05 | 0.00 0.06 | -0.83 -0.87", "Ga1 | 2.20 -2.20 0.74 | 0.01 -0.01 -0.13 | 0.00 0.01 | 0.87 0.92", "Ga2 | -0.75 -2.20 -2.21 | 0.13 -0.01 -0.01 | 0.00 0.01 | 0.87 0.92", "Ga3 | 2.20 0.75 -2.21 | 0.01 -0.13 -0.01 | 0.00 0.01 | 0.87 0.92", "Ga4 | -3.50 0.71 3.50 | -0.05 0.01 0.05 | 0.00 0.03 | 0.81 0.81", "Ga5 | -0.71 3.50 3.50 | -0.01 0.05 0.05 | 0.00 0.03 | 0.81 0.81"]}, "curves_in_HSE06": {"columns": "x | Q in u½Å | the cell's energy in eV above its own minimum, of S_As–Si_Ga(+2) | of S_As–Si_Ga(+1). Brackets mark a point that the curve leaves out, as one charge's electrons are changing their state there or before it, and a dash one that wasn't obtained.", "points": ["-0.96 | -4.29 | 2.682 | (3.033)", "-0.78 | -3.49 | 1.470 | (1.847)", "-0.57 | -2.57 | 0.649 | (1.044)", "-0.39 | -1.77 | 0.258 | (0.658)", "0.00 | 0.00 | 0.000 | (0.344)", "0.25 | 1.12 | 0.062 | (0.249)", "0.50 | 2.25 | 0.210 | 0.130", "0.75 | 3.37 | 0.410 | 0.036", "1.00 | 4.49 | 0.648 | 0.000", "1.51 | 6.76 | 1.228 | 0.156", "1.99 | 8.94 | 1.911 | 0.597", "2.52 | 11.32 | (2.818) | 1.385", "3.11 | 13.97 | (4.041) | 2.566"]}, "host_crystal": {"primitive_cell_Å": ["2.8340 -2.8341 0.0000", "-2.8340 0.0000 -2.8340", "2.8340 2.8341 0.0000"], "supercell_matrix": [[3, 6, 3], [3, 0, 3], [3, 0, -3]], "nearest_image_Å": 17, "means_over_directions_in_r²SCAN": {"optical_permittivity": 11.67, "static_permittivity": 13.6, "mean_longitudinal_optical_phonon_meV": 36}, "masses_of_one_band_and_valley_in_HSE06": {"electron": {"density_of_states": 0.061, "harmonic_mean": 0.061}, "hole": {"density_of_states": 0.58, "harmonic_mean": 0.13}}}, "notes_on_the_results": {"notes_with_values_in_HSE06_unless_they_name_another_method": ["In the search for starts this pair at +2 and +1 lay above its separated parts at every Fermi level, so there it isn't bound, and would last only while they can't move.", "In this host bonds that should be equal can come out slightly unequal. "]}, "run_times": ["HSE06 relaxation and search for lower electronic states in our DFT code, 3 runs (216 atoms): 25 to 32 s each on one H100.", "HSE06 in our DFT code: both charges' relaxations, the points of both curves, and the searches for lower electronic states (216 atoms): 279 s on one H100.", "HSE06 relaxation of the perfect supercell, and band edges in the primitive cell, in our DFT code (216 atoms): 13 s on one H200.", "HSE06 electron–phonon couplings with the band edges in our DFT code (216 atoms): 116 s on one H100.", "DD-r²SCAN in our DFT code: both charges' relaxations, the points of both curves, and the searches for lower electronic states (216 atoms): 343 s on one H100.", "DD-r²SCAN relaxation of the perfect supercell, and band edges in the primitive cell, in our DFT code (216 atoms): 17 s on one H100.", "HISS in our DFT code: both charges' relaxations, the points of both curves, and the searches for lower electronic states (216 atoms): 414 s on one H100.", "HISS relaxation of the perfect supercell, and band edges in the primitive cell, in our DFT code (216 atoms): 24 s on one H100.", "r²SCAN in our DFT code: both charges' relaxations, the points of both curves, and the searches for lower electronic states (216 atoms): 2,106 s on 32 vCPUs (AMD EPYC 9755).", "r²SCAN relaxation of the perfect supercell, and band edges in the primitive cell, in our DFT code (216 atoms): 34 s on 32 vCPUs (AMD EPYC)."]}